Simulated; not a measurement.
{"formula": "PtAsS", "space_group": "Pca2_1", "property": "Bader charges", "method": {"name": "r²SCAN, with Bader's analysis of the density", "program": "our DFT code", "known_error": "In our tests on over 100 crystals, our DFT code's and VASP's mean charges of an element differed by 0.01 e in the median, and by about 0.3 e at most, in perchlorates, where our DFT code's match a calculation with all the electrons."}, "notes": ["A Bader charge is not an oxidation state: in a salt it's usually smaller, and in an alloy it also counts how the atoms share the space.", "Our own script averages the atoms' charges, and gives any maximum of the density on a bond between two like atoms of a non-metal or metalloid to those atoms.", "Electrons between the atoms, as in an electride, count as an atom's unless the density has a maximum there.", "The values leave out spin–orbit coupling."], "caution": "The crystal's structure or ground state is in some doubt; see the notes after the results.", "values": {"mean_charges_e": {"Pt": -0.03, "As": 0.5, "S": -0.46}, "mean_basin_volumes_Å3": {"Pt": 18.8, "As": 16.6, "S": 18.5}}, "structure": {"cell": {"a": 5.919, "b": 5.914, "c": 6.156}, "sites": [["Pt", "4a", -0.0034, 0.2481, 0], ["As", "4a", 0.1123, 0.8644, 0.1201], ["S", "4a", 0.1151, 0.3632, 0.4097]], "relaxed_in": "r²SCAN", "starting_structure": "a calculated one from the Alexandria database"}, "ground_state": {"method": "r²SCAN", "program": "our DFT code", "energy_above_hull_meV_per_atom": 79, "magnetic_order": "none"}, "notes_on_the_results": {"notes": ["The remaining notes are on the crystal's structure and ground state.", "Another structure of this formula, one from the Materials Project in space group P2_13, lies 7 meV per atom below the crystal."]}, "run_times": {"this_property": ["Our DFT code, r²SCAN single point with Bader charges (12 atoms, 392 k-points): 91 s on 4 vCPUs (Intel Xeon)."]}}